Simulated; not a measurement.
{"material": "amorphous SiO₂/largely crystalline HfO₂ with an oxide layer of 75% Pr and 25% P", "family": "dipole layers between amorphous silica and largely crystalline hafnia", "design": {"dopant": "Pr", "codopant": "P", "share": 25}, "added_cations_1e14_per_cm2": {"P": 1.81, "Pr": 5.44}, "method": "Learned potentials made this structure. NEP89 quenched the two films, and PET-MAD relaxed them, and then, with every mass set to 25 u, melted the middle of the stack at 5000 K, held it at 3200 K for 4.5 ps, cooled it to 1400 K in 9 ps and then to 100 K, and relaxed it. r²SCAN in our DFT code at 500 eV (PAW, Γ point, dipole correction) then relaxed it for up to 12 steps, towards 0.12 eV/Å. Atoms tagged 0 stayed where the potentials put them, and those tagged 2 moved as one body. The undoped stacks' and crystalline oxides' values were calculated beforehand in our DFT code, with the same PAW files. A threshold shift is the vacuum step of a blank, which is the same stack with a layer of HfO₂, less this stack's. The learned potential is poor for open 4f shells, so it melted La in place of Pr, and only the DFT relaxation tells the two apart. There Pr is trivalent, with its 4f electrons held in the core, so their levels are left out of the gap. In trials with P alone, no chain of bonds joined the silica to the hafnia in 3 of 16 cells. The shift of such a cell is that of two separate faces with the oxide between them, and not of a bonded gate stack.", "check_against_measurements": "This method missed its check: for six elements, differences between mean shifts were 0.32 V off, where 0.25 was allowed and predicting no change gives 0.44. That supports a large change's direction, and not its size. The other quantities are unchecked. No measured shift was compared for P. No measured shift was compared for Pr.", "limits": "There is no silicon channel, gate metal or fixed charge, and the layer was put at the interface by hand. The potentials have no explicit long-range electrostatics. PET-MAD's energies favour large dipoles more than r²SCAN's do, so it probably exaggerates differences between layers. The slab's free faces can set its gap. The melt's height is fixed by an assumed volume for each oxide, which the added thickness mostly repeats.", "note": "This is one small glass. Its step scatters from glass to glass by 0.6 to 1.2 V, depending on the layer, so only the mean of many is a prediction. A state's shares are as our DFT code divides it among the atoms, and another division would give other shares.", "caution": "Some of these results are doubtful; see the notes after them.", "zero_of_the_shifts": "The blank only adds HfO₂ to HfO₂, which should shift nothing, yet its vacuum step lies 0.26 ± 0.05 V from that of the stack with no layer, for an unknown cause. So the zero of these shifts is unsure by about that much, and those from the blank were mostly more negative than the measured ones.", "threshold_shift_of_all_cells_V": {"mean": -0.484, "standard_error": 0.085, "cells": 127, "mean_from_the_stack_with_no_layer": -0.223}, "r2SCAN": {"vacuum_step_hafnia_less_silica_eV": -0.172, "slab_gap_eV": 3.974, "highest_filled_state_shares": {"Si": 0.0, "O": 0.94, "Hf": 0.04, "P": 0.0, "Pr": 0.01}, "lowest_empty_state_shares": {"Si": 0.27, "O": 0.7, "Hf": 0.0, "P": 0.0, "Pr": 0.02}, "threshold_shift_V": -1.849, "largest_force_left_eV_per_angstrom": 0.108, "dopants": {"P": {"effective_coordination_number": 3.92, "oxygen_bond_angstrom": 1.542, "share_of_its_oxygens_on_Si": 0.12, "share_of_its_oxygens_on_Hf": 0.5}, "Pr": {"effective_coordination_number": 5.6, "oxygen_bond_angstrom": 2.441, "share_of_its_oxygens_on_Si": 0.36, "share_of_its_oxygens_on_Hf": 0.57}}, "Si_O_Si_bridges": 43, "oxygens_on_one_Si": 10, "O_O_bonds": 0}, "structure_from_the_learned_potentials": {"cell_angstrom": [10.5, 10.5, 29.0], "elements": "Si O O Si O O Si O O O O O O O O O O O Si Si O Si O O O O Si Si O O Si O O Si Si O Si O Si Si O O O O Si Si O O O O O O O Si Si O O O Si Si Si O O Si O O O Si O O O Si O Hf Hf O Hf O O O Hf O O Hf O O O O O O Hf Hf Hf O O O O Hf O Hf Hf O O Hf Hf O O Hf O Hf Hf O Hf O Hf O Hf O O O O O Hf O O Hf O O O Hf O O O O O O O O O O O Hf O Hf P O Pr O O Pr Pr O Pr P O O O O Pr O O Pr O O O O", "tags": "1101100101110010011011110110010001000101000001111001001000110110100010101112221221122122211212112222111212211222211211112211221211212112212211121111111111111111111111", "positions_angstrom": [[3.86, 9.833, 11.26], [3.425, 6.77, 9.463], [6.627, 9.704, 5.15], [9.504, 0.719, 10.924], [10.075, 6.062, 17.192], [6.718, 4.893, 7.344], [4.509, 2.993, 8.057], [5.88, 2.936, 8.928], [7.6, 8.615, 7.442], [1.482, 0.407, 14.331], [7.799, 6.254, 11.934], [1.269, 0.723, 9.196], [5.556, 5.339, 5.006], [1.045, 4.351, 5.667], [3.961, 9.852, 9.635], [8.348, 3.036, 8.007], [1.243, 9.675, 5.281], [7.609, 4.699, 9.876], [1.248, 4.508, 11.708], [0.204, 8.68, 6.057], [3.564, 8.241, 11.576], [6.844, 10.093, 11.399], [2.66, 0.165, 11.941], [2.231, 7.061, 19.34], [4.457, 6.346, 7.126], [6.961, 9.492, 9.897], [2.529, 7.422, 10.606], [7.862, 9.688, 6.226], [9.864, 2.401, 5.97], [1.549, 3.376, 10.51], [4.021, 10.445, 8.166], [7.293, 3.114, 5.559], [2.915, 6.08, 5.033], [0.826, 2.341, 9.457], [3.371, 5.82, 8.189], [4.822, 3.277, 6.477], [7.117, 3.914, 8.587], [1.426, 8.499, 9.985], [1.555, 5.878, 5.923], [7.524, 6.223, 10.377], [3.652, 4.265, 8.606], [3.831, 10.454, 5.046], [1.917, 5.953, 7.504], [3.85, 1.557, 8.256], [6.113, 4.17, 6.005], [1.324, 10.27, 12.876], [6.347, 7.015, 9.5], [10.175, 4.824, 11.846], [5.296, 10.423, 11.728], [1.891, 1.73, 5.899], [5.171, 9.845, 7.185], [1.978, 4.113, 13.075], [8.015, 0.734, 6.715], [0.844, 2.901, 6.403], [0.491, 4.737, 16.773], [9.223, 9.119, 5.549], [2.683, 10.059, 7.331], [0.941, 3.118, 8.017], [0.644, 9.667, 9.096], [7.388, 8.212, 9.0], [2.395, 0.167, 5.844], [1.75, 6.182, 11.357], [7.954, 0.786, 11.413], [8.362, 2.306, 6.536], [9.737, 9.905, 9.934], [4.749, 7.971, 5.127], [0.517, 7.113, 5.665], [4.431, 6.442, 5.512], [8.656, 7.331, 9.689], [0.293, 8.938, 7.664], [9.854, 2.083, 10.127], [5.069, 9.499, 5.586], [0.934, 4.14, 18.23], [6.228, 9.478, 19.86], [1.818, 9.996, 16.388], [3.718, 9.224, 22.174], [4.835, 7.476, 22.463], [6.2, 0.473, 23.935], [4.825, 7.606, 20.299], [3.716, 5.729, 22.175], [4.833, 0.474, 22.46], [2.524, 3.813, 20.265], [0.151, 0.345, 20.197], [7.499, 9.218, 23.564], [3.718, 2.227, 22.173], [10.293, 7.194, 20.301], [8.968, 5.722, 22.175], [6.244, 2.219, 21.977], [8.643, 0.468, 23.986], [5.256, 6.467, 17.909], [8.828, 6.916, 18.808], [2.25, 9.223, 23.568], [1.374, 5.335, 19.949], [3.394, 3.976, 23.987], [9.854, 8.823, 18.438], [5.191, 4.08, 20.309], [8.643, 3.967, 23.984], [4.833, 3.977, 22.461], [8.648, 7.47, 23.992], [7.495, 2.218, 23.561], [9.178, 0.299, 18.085], [7.73, 5.205, 19.159], [6.458, 3.852, 13.809], [2.248, 2.225, 23.563], [3.789, 7.965, 18.22], [0.952, 3.975, 23.937], [8.97, 9.218, 22.174], [9.505, 7.462, 15.647], [10.262, 4.058, 20.443], [10.087, 7.47, 22.466], [10.083, 3.97, 22.461], [0.999, 9.213, 21.984], [7.498, 5.719, 23.564], [2.418, 1.654, 18.882], [0.74, 2.348, 19.669], [3.399, 7.477, 23.994], [0.884, 8.939, 19.742], [7.928, 6.255, 14.915], [10.35, 6.438, 14.116], [5.214, 9.396, 18.145], [6.246, 9.216, 21.98], [6.206, 7.47, 23.937], [4.035, 2.298, 19.716], [7.888, 7.522, 17.098], [6.202, 3.973, 23.935], [2.247, 5.725, 23.567], [7.718, 0.464, 16.908], [0.994, 2.218, 21.979], [4.84, 0.516, 20.413], [6.319, 6.675, 16.056], [6.246, 5.72, 21.979], [3.424, 8.066, 16.285], [0.996, 5.719, 21.981], [0.35, 0.586, 16.988], [10.301, 3.74, 15.692], [3.394, 0.476, 23.985], [8.967, 2.218, 22.171], [8.672, 9.002, 14.546], [0.956, 7.47, 23.942], [0.952, 0.475, 23.936], [9.432, 2.202, 18.736], [5.966, 5.95, 19.775], [7.694, 0.257, 19.676], [10.084, 0.469, 22.462], [5.525, 4.247, 14.948], [0.014, 0.485, 12.16], [7.413, 2.725, 19.688], [5.471, 2.247, 18.371], [6.8, 0.274, 14.256], [9.921, 7.372, 12.021], [8.744, 4.478, 13.812], [1.903, 5.136, 16.039], [2.373, 6.82, 14.598], [7.22, 9.349, 14.139], [2.246, 9.413, 18.364], [6.383, 4.549, 16.216], [6.216, 8.414, 14.848], [1.164, 8.669, 12.886], [5.561, 0.885, 16.404], [0.82, 8.321, 15.738], [7.321, 7.692, 19.825], [2.13, 2.698, 15.026], [3.257, 0.839, 16.118], [4.846, 5.665, 14.738], [7.301, 9.002, 12.547], [4.502, 3.138, 15.216]]}, "structure_after_r2SCAN": {"cell_angstrom": [10.5, 10.5, 29.0], "elements": "Si O O Si O O Si O O O O O O O O O O O Si Si O Si O O O O Si Si O O Si O O Si Si O Si O Si Si O O O O Si Si O O O O O O O Si Si O O O Si Si Si O O Si O O O Si O O O Si O Hf Hf O Hf O O O Hf O O Hf O O O O O O Hf Hf Hf O O O O Hf O Hf Hf O O Hf Hf O O Hf O Hf Hf O Hf O Hf O Hf O O O O O Hf O O Hf O O O Hf O O O O O O O O O O O Hf O Hf P O Pr O O Pr Pr O Pr P O O O O Pr O O Pr O O O O", "tags": "1101100101110010011011110110010001000101000001111001001000110110100010101112221221122122211212112222111212211222211211112211221211212112212211121111111111111111111111", "positions_angstrom": [[3.851, 9.901, 11.212], [3.462, 6.78, 9.454], [6.627, 9.704, 5.15], [9.489, 0.777, 10.869], [10.211, 6.519, 17.064], [6.718, 4.893, 7.344], [4.509, 2.993, 8.057], [5.882, 2.935, 8.917], [7.6, 8.615, 7.442], [1.583, 0.658, 14.173], [7.879, 6.327, 11.92], [1.276, 0.721, 9.173], [5.556, 5.339, 5.006], [1.045, 4.351, 5.667], [3.958, 9.79, 9.593], [8.348, 3.036, 8.007], [1.243, 9.675, 5.281], [7.594, 4.731, 9.864], [1.27, 4.52, 11.69], [0.204, 8.68, 6.057], [3.576, 8.307, 11.585], [6.815, 10.194, 11.289], [2.636, 0.276, 11.773], [2.366, 7.619, 19.142], [4.457, 6.346, 7.126], [6.948, 9.562, 9.801], [2.582, 7.45, 10.598], [7.862, 9.688, 6.226], [9.864, 2.401, 5.97], [1.55, 3.386, 10.487], [4.021, 10.445, 8.166], [7.293, 3.114, 5.559], [2.915, 6.08, 5.033], [0.836, 2.344, 9.448], [3.371, 5.82, 8.189], [4.822, 3.277, 6.477], [7.117, 3.914, 8.587], [1.447, 8.478, 9.944], [1.555, 5.878, 5.923], [7.539, 6.253, 10.384], [3.652, 4.265, 8.606], [3.831, 10.454, 5.046], [1.917, 5.953, 7.504], [3.85, 1.557, 8.256], [6.113, 4.17, 6.005], [1.326, 10.458, 12.771], [6.34, 7.053, 9.542], [10.212, 4.902, 11.782], [5.274, 10.553, 11.612], [1.891, 1.73, 5.899], [5.171, 9.845, 7.185], [1.974, 4.081, 13.035], [8.015, 0.734, 6.715], [0.844, 2.901, 6.403], [0.588, 5.18, 16.631], [9.223, 9.119, 5.549], [2.683, 10.059, 7.331], [0.941, 3.118, 8.017], [0.657, 9.67, 9.097], [7.375, 8.229, 8.998], [2.395, 0.167, 5.844], [1.812, 6.219, 11.362], [7.929, 0.874, 11.292], [8.362, 2.306, 6.536], [9.769, 9.896, 9.972], [4.749, 7.971, 5.127], [0.517, 7.113, 5.665], [4.431, 6.442, 5.512], [8.656, 7.348, 9.64], [0.293, 8.938, 7.664], [9.831, 2.101, 10.012], [5.069, 9.499, 5.586], [1.125, 4.618, 18.058], [6.373, 10.057, 19.631], [1.954, 10.329, 16.198], [3.884, 9.817, 21.958], [5.002, 8.069, 22.247], [6.367, 1.066, 23.719], [4.971, 8.2, 20.083], [3.883, 6.323, 21.959], [5.0, 1.068, 22.244], [2.715, 4.416, 20.083], [0.298, 0.93, 19.996], [7.665, 9.812, 23.348], [3.884, 2.82, 21.957], [10.428, 7.796, 20.093], [9.135, 6.315, 21.959], [6.411, 2.812, 21.761], [8.809, 1.062, 23.77], [5.333, 6.954, 17.758], [8.962, 7.489, 18.625], [2.417, 9.816, 23.352], [1.536, 5.895, 19.743], [3.56, 4.57, 23.771], [9.983, 9.416, 18.184], [5.377, 4.644, 20.091], [8.809, 4.56, 23.768], [4.999, 4.571, 22.245], [8.814, 8.064, 23.776], [7.662, 2.811, 23.345], [9.358, 0.927, 17.734], [7.859, 5.761, 18.941], [6.492, 4.123, 13.76], [2.414, 2.818, 23.347], [3.922, 8.508, 18.065], [1.118, 4.568, 23.721], [9.136, 9.812, 21.958], [9.585, 7.803, 15.458], [10.416, 4.647, 20.229], [10.253, 8.063, 22.25], [10.249, 4.563, 22.245], [1.165, 9.807, 21.768], [7.664, 6.313, 23.348], [2.576, 2.257, 18.669], [0.89, 2.92, 19.478], [3.566, 8.07, 23.778], [0.988, 9.536, 19.528], [8.05, 6.477, 14.893], [10.422, 6.686, 13.976], [5.376, 9.946, 17.904], [6.413, 9.81, 21.764], [6.372, 8.064, 23.721], [4.187, 2.88, 19.516], [7.991, 7.98, 16.904], [6.368, 4.567, 23.719], [2.414, 6.319, 23.351], [7.976, 1.242, 16.51], [1.161, 2.812, 21.763], [5.005, 1.088, 20.197], [6.441, 6.948, 15.964], [6.412, 6.314, 21.763], [3.431, 8.53, 16.148], [1.162, 6.312, 21.765], [0.599, 1.173, 16.705], [10.333, 4.13, 15.651], [3.56, 1.07, 23.769], [9.134, 2.811, 21.955], [8.645, 9.282, 14.389], [1.123, 8.063, 23.726], [1.118, 1.068, 23.72], [9.604, 2.772, 18.512], [6.124, 6.513, 19.599], [7.82, 0.819, 19.291], [10.25, 1.062, 22.246], [5.524, 4.572, 14.849], [-0.004, 0.685, 12.116], [7.541, 3.268, 19.431], [5.608, 2.77, 18.162], [6.671, 0.417, 14.097], [10.041, 7.403, 11.838], [8.827, 4.682, 13.816], [1.971, 5.507, 15.83], [2.433, 7.213, 14.46], [7.178, 9.517, 13.991], [2.408, 9.974, 18.218], [6.359, 4.855, 16.139], [6.21, 8.54, 14.668], [1.147, 8.861, 12.763], [5.683, 1.379, 16.231], [0.868, 8.694, 15.542], [7.46, 8.262, 19.628], [2.12, 2.941, 15.104], [3.407, 1.112, 15.907], [4.885, 5.99, 14.606], [7.26, 9.105, 12.421], [4.491, 3.477, 15.132]]}, "notes_on_the_results": {"known_limit": "Where our DFT code holds a lanthanide's 4f shell in the core, it uses pslibrary's PAW files with an added f projector. That projector was set by agreement with VASP, so a repeat in VASP isn't wholly independent. "}, "run_times": ["melt and quench of 2 cells with the learned potential PET-MAD, 64 runs (166 atoms): 2,110 to 5,185 s each on 4 vCPUs (AMD EPYC, Intel Xeon).", "r²SCAN relaxation in our DFT code, 127 runs (166 atoms): 153 to 1,042 s each on 16 vCPUs (AMD EPYC, Intel Xeon).", "HSE06 single point in our DFT code, 4 runs (166 atoms): 473 to 722 s each on 16 vCPUs (AMD EPYC)."]}